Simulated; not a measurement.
{"material": "amorphous Dy₀.₆Al₀.₄O₁.₅ on InP", "family": "amorphous insulators on silicon, germanium and other cubic channels", "design": {"channel": "InP", "host": "Dy", "guest": "Al", "share": 0.4, "nitrogen": 0}, "what": "one cell of amorphous Dy₀.₆Al₀.₄O₁.₅", "formula": "Al17Dy25O63", "method": "Quenched from the melt with the learned potential PET-MAD, which also gave the vibrations, and relaxed with its cell in r²SCAN (our DFT code). The gap with vibrations is from one snapshot, so its difference from the gap at rest is noisy. A gap is at Γ. It passes over one filled level for every 20 anions, and up to as many empty ones that are spread over fewer than ten atoms. The optical permittivity is from r²SCAN in VASP.", "check_against_measurements": {"summary": "This method failed its check, against internal photoemission from one group on 12 channels and photoemission from seven groups on silicon. Between channels, a change in the insulator's conduction edge over the channel's valence edge was 0.68 eV off (root mean square), where 0.5 was allowed and predicting no change gives 0.70. A change of insulator was 0.69 eV off for electrons, against 0.64, and 0.87 for holes, against 0.92. Without silica, both were about twice as far off as predicting no change. Against internal photoemission, the conduction edges of insulators other than silica lay 0.5 eV too low on silicon, on average, and 0.5 eV too high on germanium. Barriers for holes were 0.7 eV too high on average, and Al₂O₃'s and HfO₂'s on silicon 0.9 to 2.3 eV too high. Nine of the alloy channels weren't compared, SiGe among them. The channel's gap, which the barrier for electrons subtracts, is unchecked, as are the density, the permittivity and the bonds.", "properties": {}}, "known_limit": "Where our DFT code holds a lanthanide's 4f shell in the core, it uses pslibrary's PAW files with an added f projector. That projector was set by agreement with VASP, so a repeat in VASP isn't wholly independent.", "caveats": ["The learned potential treated Dy as Y. DFT has Dy with its 4f shell in the core, so the edges leave out any 4f levels.", "By our own rule, a cell is partly crystallised if its cations' strongest Bragg peak is over half a perfect crystal's. Glassy ones have 0.15 to 0.4 of it, and some lie between.", "The hybrid's gaps of these glasses can miss those of real films by about 2 eV either way. Silica's is 9.9 eV against a measured 8.9 (Afanas'ev and Stesmans, 2000)."], "quench_ps": 13.8, "partly_crystallised": false, "density_g_cm3": 6.165, "optical_permittivity_zz": 3.215, "gap_ev": {"r2scan": 4.39, "hse06": 5.377, "dielectric_dependent_pbe0": 6.681, "dielectric_dependent_pbe0_with_vibrations": 6.367}, "cations": {"Al": {"anions_around": 4.0, "median_bond_angstrom": 1.76}, "Dy": {"anions_around": 6.48, "median_bond_angstrom": 2.307}}, "largest_force_left_ev_angstrom": 0.024, "structure_from_learned_potential": {"lattice_angstrom": [[11.463, 0.0, 0.0], [0.0, 11.463, 0.0], [0.0, 0.0, 11.463]], "sites_fractional": [["Al", 0.2146, 0.1151, 0.3065], ["O", 0.3128, 0.8861, 0.8387], ["O", 0.2917, 0.6592, 0.792], ["Al", 0.6583, 0.0943, 0.6509], ["Dy", 0.1036, 0.0507, 0.5655], ["O", 0.176, 0.9959, 0.3905], ["O", 0.3182, 0.3465, 0.0439], ["Dy", 0.2225, 0.3644, 0.2129], ["O", 0.9375, 0.042, 0.443], ["O", 0.2639, 0.1595, 0.6111], ["O", 0.6675, 0.2578, 0.3706], ["O", 0.16, 0.7602, 0.3081], ["O", 0.6531, 0.2442, 0.6137], ["O", 0.4472, 0.7944, 0.1702], ["Dy", 0.503, 0.0846, 0.3708], ["Al", 0.5497, 0.8554, 0.2677], ["Dy", 0.8289, 0.9083, 0.5194], ["O", 0.6821, 0.0403, 0.506], ["Al", 0.256, 0.2953, 0.9103], ["Dy", 0.0513, 0.3735, 0.4773], ["O", 0.9947, 0.8749, 0.6262], ["Al", 0.5773, 0.3108, 0.5024], ["Dy", 0.3511, 0.0545, 0.7429], ["Dy", 0.6209, 0.9126, 0.8766], ["O", 0.5461, 0.0366, 0.7352], ["O", 0.915, 0.8146, 0.3633], ["O", 0.9189, 0.2851, 0.3546], ["Dy", 0.6681, 0.6991, 0.6479], ["O", 0.1847, 0.5315, 0.133], ["O", 0.835, 0.4112, 0.5341], ["O", 0.5949, 0.2182, 0.136], ["O", 0.7439, 0.8575, 0.7141], ["Al", 0.4853, 0.5226, 0.3639], ["Al", 0.7739, 0.402, 0.0268], ["O", 0.2344, 0.4011, 0.5527], ["Dy", 0.113, 0.087, 0.975], ["O", 0.0751, 0.0456, 0.7744], ["O", 0.0369, 0.3446, 0.1548], ["O", 0.9027, 0.4851, 0.9988], ["Dy", 0.596, 0.6705, 0.0718], ["Al", 0.4026, 0.7608, 0.8009], ["O", 0.0217, 0.5347, 0.5938], ["Al", 0.0946, 0.7844, 0.0193], ["Dy", 0.1596, 0.8122, 0.7255], ["Dy", 0.3621, 0.7943, 0.51], ["Dy", 0.9436, 0.209, 0.7779], ["O", 0.4081, 0.6501, 0.3913], ["Al", 0.8153, 0.1345, 0.0164], ["O", 0.8103, 0.0888, 0.7001], ["O", 0.1984, 0.6949, 0.5737], ["Dy", 0.3031, 0.6566, 0.2222], ["Dy", 0.0517, 0.9181, 0.2754], ["Al", 0.789, 0.7288, 0.3329], ["Dy", 0.8303, 0.1944, 0.4999], ["O", 0.1976, 0.2482, 0.3863], ["O", 0.3843, 0.4401, 0.2798], ["O", 0.2868, 0.4091, 0.8178], ["O", 0.2784, 0.1449, 0.899], ["O", 0.4821, 0.0104, 0.9898], ["O", 0.4281, 0.5735, 0.0711], ["O", 0.5959, 0.5271, 0.2551], ["O", 0.0915, 0.289, 0.9148], ["O", 0.5886, 0.9997, 0.2222], ["O", 0.732, 0.7611, 0.9531], ["O", 0.773, 0.3767, 0.1816], ["O", 0.0925, 0.5087, 0.3487], ["O", 0.2643, 0.9258, 0.6178], ["O", 0.5743, 0.4612, 0.4772], ["Dy", 0.8828, 0.6618, 0.9111], ["O", 0.7326, 0.7329, 0.4785], ["O", 0.2374, 0.7303, 0.0318], ["Dy", 0.0576, 0.6697, 0.444], ["Dy", 0.5019, 0.4066, 0.1196], ["O", 0.4817, 0.7585, 0.6687], ["O", 0.6496, 0.4879, 0.0103], ["Dy", 0.3489, 0.8894, 0.0344], ["O", 0.0895, 0.5492, 0.869], ["O", 0.0902, 0.1221, 0.2055], ["O", 0.8048, 0.2715, 0.9522], ["O", 0.9319, 0.396, 0.7726], ["O", 0.9282, 0.0707, 0.9399], ["O", 0.8101, 0.6001, 0.7288], ["O", 0.9822, 0.7062, 0.0839], ["Al", 0.2956, 0.2693, 0.5127], ["Dy", 0.274, 0.5503, 0.96], ["O", 0.4945, 0.7707, 0.9222], ["O", 0.3545, 0.1145, 0.2535], ["Dy", 0.1984, 0.5234, 0.6879], ["O", 0.4805, 0.898, 0.3992], ["Al", 0.5779, 0.0716, 0.0877], ["O", 0.0001, 0.2215, 0.5963], ["Al", 0.8876, 0.4882, 0.6577], ["Al", 0.9731, 0.227, 0.2241], ["Dy", 0.9101, 0.9357, 0.7919], ["Al", 0.7197, 0.2398, 0.2239], ["O", 0.8616, 0.5965, 0.308], ["O", 0.4436, 0.245, 0.4758], ["O", 0.0253, 0.803, 0.8774], ["O", 0.8411, 0.1533, 0.1707], ["Al", 0.0114, 0.4241, 0.9015], ["O", 0.6745, 0.7692, 0.2404], ["O", 0.7018, 0.038, 0.0002], ["Dy", 0.997, 0.5356, 0.1768], ["Dy", 0.7495, 0.4569, 0.3615], ["O", 0.1339, 0.9251, 0.0759]]}, "structure_after_r2scan": {"lattice_angstrom": [[11.202, 0.319, -0.032], [0.319, 11.83, -0.059], [-0.032, -0.059, 11.248]], "sites_fractional": [["Al", 0.2178, 0.1102, 0.3031], ["O", 0.2982, 0.8863, 0.8525], ["O", 0.3017, 0.6593, 0.7901], ["Al", 0.6594, 0.1027, 0.6533], ["Dy", 0.1058, 0.0492, 0.5691], ["O", 0.19, 0.9893, 0.3876], ["O", 0.327, 0.3476, 0.0446], ["Dy", 0.2268, 0.367, 0.2161], ["O", 0.9423, 0.0359, 0.4317], ["O", 0.2732, 0.1452, 0.6056], ["O", 0.6701, 0.2606, 0.3682], ["O", 0.1664, 0.7669, 0.3208], ["O", 0.657, 0.2469, 0.6124], ["O", 0.436, 0.7886, 0.1932], ["Dy", 0.5101, 0.079, 0.3737], ["Al", 0.5489, 0.8529, 0.2745], ["Dy", 0.8301, 0.911, 0.5215], ["O", 0.6815, 0.0464, 0.5039], ["Al", 0.2625, 0.2961, 0.9088], ["Dy", 0.0472, 0.3716, 0.4755], ["O", 0.9982, 0.8889, 0.6289], ["Al", 0.576, 0.3111, 0.4985], ["Dy", 0.355, 0.0408, 0.7466], ["Dy", 0.6114, 0.8989, 0.8754], ["O", 0.5511, 0.0449, 0.7387], ["O", 0.917, 0.8102, 0.362], ["O", 0.9155, 0.2862, 0.3502], ["Dy", 0.6719, 0.7132, 0.6544], ["O", 0.1809, 0.5276, 0.1262], ["O", 0.8384, 0.4126, 0.5314], ["O", 0.5916, 0.207, 0.1349], ["O", 0.758, 0.8607, 0.7178], ["Al", 0.4835, 0.5295, 0.3695], ["Al", 0.7718, 0.4032, 0.0149], ["O", 0.2302, 0.3883, 0.5576], ["Dy", 0.1239, 0.0853, 0.9724], ["O", 0.0826, 0.0505, 0.776], ["O", 0.0384, 0.3446, 0.1562], ["O", 0.9004, 0.4846, 0.9929], ["Dy", 0.5943, 0.6651, 0.0784], ["Al", 0.3996, 0.7634, 0.8252], ["O", 0.0212, 0.534, 0.5884], ["Al", 0.0902, 0.7864, 0.0239], ["Dy", 0.1613, 0.8098, 0.7238], ["Dy", 0.3098, 0.8205, 0.4553], ["Dy", 0.9445, 0.2126, 0.7786], ["O", 0.3997, 0.6536, 0.3996], ["Al", 0.8077, 0.1386, 0.009], ["O", 0.8177, 0.0913, 0.6933], ["O", 0.189, 0.6958, 0.5695], ["Dy", 0.3018, 0.6459, 0.2192], ["Dy", 0.0436, 0.9258, 0.281], ["Al", 0.7911, 0.7272, 0.3363], ["Dy", 0.8321, 0.1912, 0.4955], ["O", 0.1992, 0.2415, 0.3834], ["O", 0.3849, 0.4504, 0.2803], ["O", 0.2877, 0.409, 0.8165], ["O", 0.2861, 0.1497, 0.8946], ["O", 0.4771, 0.9997, 0.994], ["O", 0.4256, 0.5712, 0.0728], ["O", 0.5947, 0.5364, 0.2575], ["O", 0.0955, 0.2921, 0.9134], ["O", 0.5923, 0.9877, 0.2213], ["O", 0.723, 0.7507, 0.9514], ["O", 0.7556, 0.3738, 0.1715], ["O", 0.1009, 0.5036, 0.344], ["O", 0.2622, 0.9189, 0.6173], ["O", 0.5735, 0.457, 0.477], ["Dy", 0.8871, 0.6646, 0.9054], ["O", 0.7361, 0.7462, 0.4824], ["O", 0.236, 0.7279, 0.0379], ["Dy", 0.0514, 0.6617, 0.4384], ["Dy", 0.5091, 0.4094, 0.1191], ["O", 0.5112, 0.793, 0.7268], ["O", 0.6434, 0.4903, 0.0012], ["Dy", 0.3449, 0.887, 0.0549], ["O", 0.0855, 0.5498, 0.8588], ["O", 0.0913, 0.1198, 0.2034], ["O", 0.7977, 0.2723, 0.9421], ["O", 0.9336, 0.3949, 0.7658], ["O", 0.9346, 0.0832, 0.9391], ["O", 0.8109, 0.6016, 0.7288], ["O", 0.9818, 0.7031, 0.0847], ["Al", 0.2958, 0.2589, 0.5152], ["Dy", 0.2744, 0.5488, 0.9554], ["O", 0.4805, 0.773, 0.9569], ["O", 0.3583, 0.0986, 0.2454], ["Dy", 0.2034, 0.5264, 0.6803], ["O", 0.479, 0.9026, 0.4068], ["Al", 0.5773, 0.0636, 0.0866], ["O", 0.0025, 0.2186, 0.5909], ["Al", 0.8871, 0.4901, 0.6548], ["Al", 0.975, 0.229, 0.2178], ["Dy", 0.9114, 0.9472, 0.7984], ["Al", 0.7168, 0.24, 0.2192], ["O", 0.8635, 0.5925, 0.3169], ["O", 0.4451, 0.244, 0.47], ["O", 0.0222, 0.8038, 0.8782], ["O", 0.8432, 0.158, 0.1644], ["Al", 0.0159, 0.4261, 0.8934], ["O", 0.6752, 0.7641, 0.2398], ["O", 0.7045, 0.0362, 0.9904], ["Dy", 0.9939, 0.5333, 0.1711], ["Dy", 0.7497, 0.4528, 0.3583], ["O", 0.1225, 0.9233, 0.0816]]}, "run_times": ["r²SCAN and HSE06 on the channel's crystal in our DFT code (8 atoms): 28 s on 16 vCPUs (AMD EPYC).", "melt, quench and vibrations of the glass with PET-MAD, 6 runs (105 atoms): 849 to 992 s each on 4 vCPUs (Intel Xeon).", "r²SCAN relaxation of the glass in our DFT code, 6 runs (105 atoms): 105 to 225 s each on 16 vCPUs (AMD EPYC).", "levels of the glass in our DFT code, once with HSE06 and twice with dielectric-dependent PBE0, 6 runs (105 atoms): 198 to 584 s each on 16 vCPUs (AMD EPYC, Intel Xeon).", "melt and quench of the insulator on the channel with PET-MAD, 10 runs (250 atoms): 512 to 3,224 s each on 16 vCPUs (AMD EPYC, Intel Xeon).", "r²SCAN relaxation of the stack in our DFT code, 10 runs (250 atoms): 255 to 796 s each on 16 vCPUs (AMD EPYC, Intel Xeon)."]}